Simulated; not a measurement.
{"step": "cyclo[CH(SiI2)CHCHCHCH]* → (Cp)* + SiI2*", "abbreviations": {"Cp": "cyclopentadienyl, C5H5"}, "face": "ScSi(010)", "about": "Part of a network of reactions for the thermal atomic layer deposition of ScSi on itself. The slab was cut from the crystal at rev-vdW-DF2's lattice (a = 3.975, b = 9.870, c = 3.658 Å), and is 7.6 Å thick, with its lowest 50% of atoms held and Sc and Si outermost. In rev-vdW-DF2 it had the lowest surface energy of 26 endings of 9 low-index faces that aren't polar, each in its smallest cell, at chemical potentials midway between those of the film's equilibria with its two neighbouring solids. In rev-vdW-DF2's tests of this slab with Cl, CO and an adatom, a finer k-mesh than the energies' moved an energy of adsorption by up to 0.01 eV (0.6%), a wider cell (where the site was the same) by 0.007 eV (0.3%), and more held layers by 0.02 eV (1.1%), where the percentages are of those energies' mean size. Its low work function can bring the program's warning of density in the vacuum, but 7.5 Å more vacuum moved the energies of HN(CH₃)₂, CH₃ and Br by at most 0.001 eV (0.1% of their binding).", "method": "Plane-wave PAW DFT in our DFT code. rev-vdW-DF2 made the structures and vibrations, from starts that learned potentials proposed, and r²SCAN+rVV10, optB88-vdW and RPBE are single points on those structures. optB88-vdW is close kin to rev-vdW-DF2, so their agreement shows little, and RPBE has no dispersion, so it binds large fragments too weakly. A star marks what is adsorbed. Each fragment is alone in its cell on a clean face, where a film that grows is crowded and rough. Energies are electronic, with no zero-point energy unless they say so. The slab is Sc32Si32, with its lowest 32 atoms held, in a cell of 1.16 nm² by 25 Å, with a dipole correction. Its k-mesh is 2×2 shifted for structures and 3×3 for energies, which are extrapolated from a Gaussian smearing of 0.2 eV. Each energy had a search for lower electronic states. rev-vdW-DF2's also tested for a magnet, and the other methods have spin only where it found one. Wavenumbers are with the slab held still, so by the reduced mass the stretch of a bond to one of its atoms is too low, by up to about half where that atom is much the lighter. Reactants and products are each at their lowest found, and apart, from runs that aren't among those timed here. Atoms count as bonded within 1.22 times the sum of their covalent radii plus 0.1 Å, and hollows of different stacking aren't told apart.", "search": "The learned potential PET-MAD began 18 scans and 40 guesses with the bonds half made, and refined the lowest, which it also tried at 24 other places. Another learned potential climbed from 32 copies of the lowest tops. DFT tried 3 of the lowest paths, and a lower one may exist. Moves between sites and conformers are taken to be faster than the step. One calculator jumped between all these structures, which is the likely cause of any warning on its trajectory's energy.", "known_errors": ["Against 15 barriers of small molecules on Ru, Rh, Ir and NiAl, derived from measurements (three are those of functionals that match molecular beams, one of them RPBE), the mean absolute error was 0.41 eV (46% of the mean size) in rev-vdW-DF2, 0.50 (55%) in r²SCAN+rVV10, 0.35 (39%) in optB88-vdW and 0.16 (18%) in RPBE. On average rev-vdW-DF2 put the 7 from the gas 0.56 eV (77%) too low, the 5 splittings on the surface 0.29 eV (31%) too low and the 3 recombinations 0.28 eV (22%) too high. In rev-vdW-DF2, 29 differences between them of over 0.2 eV (0.87 on average) were 58% off, and 86% had the right sign. So rev-vdW-DF2 missed our pass mark (0.2 eV and 25%, with differences under 50% off and 85% right in sign). RPBE met it. Trends between faces are barely tested. No measured case had a halogen, a precursor or a large ligand, or was on Mo or a silicide.", "A random 162 steps were searched again on PET-MAD alone, about three times as hard and from another seed. In rev-vdW-DF2 its top was over 0.1 eV lower (about 14% of a typical barrier) in 24, and that much higher in 11. Only 10 of the lower ones were converged saddles that lead to the products, and those were at most 0.5 eV lower.", "As a test of the program alone, VASP made r²SCAN+rVV10 single points on the same structures for 1099 steps of smaller fragments without spin. Its barriers differed from our DFT code's by a mean 0.004 eV (0.6% of their mean size), and by at most 0.03."], "outcome": "The top is a saddle that was converged on DFT's forces, with a negative curvature along its mode. DFT relaxations from its two sides gave the structures before and after it. Those could stop at 0.05 eV/Å, so either may be a shelf and no true minimum.", "top_above_the_reactants_eV": {"rev-vdW-DF2": 0.52, "r²SCAN+rVV10": 0.48, "optB88-vdW": 0.48, "RPBE": 0.34, "range": "0.18 eV, 40% of their mean size (0.04 eV without RPBE)"}, "rates": {"about": "By transition-state theory, at kT/h over the highest in free energy of the top and the two sides, with no tunnelling, diffusion or count of equivalent paths. Where two fragments meet, a constant is per site, and is to be multiplied by both coverages. The adsorbate's atoms vibrate harmonically on a rigid slab, with imaginary modes and those under 50 cm⁻¹ raised to that, which understates the entropy of what is loosely bound.", "°C": [200, 300, 400], "forward": {"rev-vdW-DF2_zero_point_change_to_the_top_eV": 0.04, "rev-vdW-DF2_prefactor_over_the_top_at_300_°C_per_s": "1.3e+13", "log10_rate_constant_per_s": {"rev-vdW-DF2": [7.0, 8.1, 8.9], "r²SCAN+rVV10": [7.5, 8.5, 9.2], "optB88-vdW": [7.5, 8.5, 9.3], "RPBE": [9.0, 9.8, 10.3], "range": [2.0, 1.7, 1.4], "range_without_RPBE": [0.5, 0.4, 0.4]}}}, "in_rev-vdW-DF2": {"apart": {"cyclo[CH(SiI2)CHCHCHCH]*": "I to 1 Sc (×2); C to 1 Sc (×5); H to 1 Sc", "(Cp)*": "C to 1 Sc (×5)"}, "along_the_path": {"before": {"eV_against_the_top_on_the_structures_mesh": -0.55, "parting_Si2–C4_Å": 1.96, "bonded": "I to 1 Sc (×2); C to 1 Sc (×5); H to 1 Sc"}, "top": {"eV_against_the_top_on_the_structures_mesh": 0.0, "parting_Si2–C4_Å": 2.8, "bonded": "I to 1 Sc (×2); C to 1 Sc (×5)"}, "after": {"eV_against_the_top_on_the_structures_mesh": -3.79, "parting_Si2–C4_Å": 4.96, "bonded": "I to 2 Sc (×2); Si to 4 Sc and 1 Si; C to 1 Sc (×5)"}}, "at_the_top": {"bonds_to_the_slab_Å": {"I1–Sc(s)": [3.0], "I3–Sc(s)": [2.99], "C4–Sc(s)": [2.51], "C6–Sc(s)": [2.5], "C8–Sc(s)": [2.58], "C10–Sc(s)": [2.58], "C12–Sc(s)": [2.52]}, "own_bonds_Å": {"I1–Si2": 2.66, "Si2–I3": 2.69, "C4–C6": 1.43, "C6–C8": 1.42, "C8–C10": 1.41, "C4–C12": 1.43, "C10–C12": 1.42}, "bader_charge_e": -1.31, "bader_charges_e": {"I1": -0.54, "Si2": 0.51, "I3": -0.55, "C4": -0.18, "C6": -0.19, "C8": -0.13, "C10": -0.13, "C12": -0.16}, "work_function_eV": {"clean": 2.93, "with_it": 3.7}, "d_band_centre_of_the_bonded_atoms_when_clean_eV": 1.38, "moment_of_the_cell_μB": 0.71, "largest_move_of_a_slab_atom_Å": 0.38, "wavenumbers_cm-1": "121i 18 29 37 65 70 74 77 97 124 190 212 234 241 272 572 587 719 735 746 797 823 829 857 966 993 1025 1052 1101 1223 1327 1340 1404 1407 3020 3088 3116 3130 3140", "structure_Å": "I1 0.00 0.00 2.99; Si2 -2.26 -0.22 4.38; I3 -3.38 -2.28 3.07; C4 -3.24 1.59 2.49; H5 -2.74 0.70 2.13; C6 -4.66 1.79 2.40; H7 -5.41 1.00 2.44; C8 -4.91 3.18 2.61; H9 -5.89 3.64 2.69; C10 -3.67 3.84 2.76; H11 -3.54 4.90 2.93; C12 -2.64 2.87 2.66; H13 -1.57 3.06 2.74; Sc(s) -0.64 0.17 0.07; Sc(s) -3.15 -2.48 0.10; Sc(s) -3.68 2.86 0.37"}}, "notes": ["SiI2* has no energy, as it relaxed to SiI* + I*.", "Past the top further bonds part, to give (Cp)* + 2 I* + Si*, so the path doesn't end at the equation's products, and any backward rate follows only from detailed balance.", "The top's structure and vibrations were found without spin. Its single point has spin, which lowers it by 0.04 eV in rev-vdW-DF2."], "run_times": ["a search for a fragment's poses with the learned potential PET-MAD (77 atoms): 860 s on 16 vCPUs (AMD EPYC).", "a search for a step's saddles with the learned potential PET-MAD (77 atoms): 1,430 s on 16 vCPUs (Intel Xeon).", "rev-vdW-DF2 search for a saddle and its ends in our DFT code, with the learned potential PET-MAD choosing the steps, 2 runs (77 atoms): 1,215 to 2,130 s each on 16 vCPUs (AMD EPYC, Intel Xeon).", "rev-vdW-DF2 relaxation of a slab in our DFT code (64 atoms): 66 s on 16 vCPUs (Intel Xeon).", "rev-vdW-DF2 single point on a slab in our DFT code, with a search for lower electronic states, 3 runs (64 to 77 atoms): 26 to 276 s each on 16 vCPUs (AMD EPYC, Intel Xeon).", "r²SCAN+rVV10 single point on a slab in our DFT code, with a search for lower electronic states, 2 runs (64 to 77 atoms): 99 to 928 s each on 16 vCPUs (AMD EPYC, Intel Xeon).", "optB88-vdW single point on a slab in our DFT code, with a search for lower electronic states, 2 runs (64 to 77 atoms): 34 to 200 s each on 16 vCPUs (AMD EPYC).", "RPBE single point on a slab in our DFT code, with a search for lower electronic states, 2 runs (64 to 77 atoms): 48 to 465 s each on 16 vCPUs (Intel Xeon).", "searches for saddles and their ends with a learned potential, and not DFT (77 atoms): 47 s on one shared H100.", "rev-vdW-DF2 force constants of an adsorbate by finite differences in our DFT code, 3 runs (77 atoms): 409 to 996 s each on 16 vCPUs (AMD EPYC, Intel Xeon)."]}